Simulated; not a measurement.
{"formula": "NaLiPuCl6", "space_group": "P-31c", "property": "effective masses", "method": {"name": "r²SCAN+rVV10 without spin–orbit coupling or phonons, as the bare bands' conductivity masses, averaged over each edge's carriers at 300 K", "program": "The DFT code and BoltzTraP2 26.3.1"}, "notes": ["A carrier's mass is the harmonic mean over directions.", "The distance to the next band is the least at one k-point, among the states within 0.1 eV of the edge.", "The masses are averaged over magnetic domains.", "A density-of-states mass is that of one band with both spins which would hold as many carriers.", "The moments are held in their order, which a real crystal may have lost at 300 K. Another order, even of nearly the same energy, can halve or double a heavy mass.", "Values are capped at 50 mₑ. A heavier mass is only rough, and the interpolation's noise can make it far too light.", "In reality an actinide's 5f bands are much changed by spin–orbit coupling and by correlation, which are left out, so the figures for any edge that is made of them are only a rough guide.", "The remaining notes are on the crystal's structure and ground state.", "A partly filled 5f shell has several states in r²SCAN, and a calculation can end in one that is up to 0.1 eV per atom above the lowest, with another gap and another ranking of the magnetic orders.", "r²SCAN puts the filled 5f levels of plutonium too high and the empty ones too low, so the real gap may be much wider than r²SCAN's, as it was by 1.5 to 2 eV in our tests of three dioxides.", "r²SCAN+rVV10 can choose the wrong magnetic order, or give one to a crystal that really has none."], "caution": "Some of these results are doubtful; see the notes after them.", "structure": {"cell": {"a": 6.565, "c": 12.081}, "sites": [["Na", "2b", 0, 0, 0], ["Li", "2c", "1/3", "2/3", 0.25], ["Pu", "2d", "2/3", "1/3", 0.25], ["Cl", "12i", -0.0055, 0.3482, 0.6301]], "relaxed_in": "r²SCAN+rVV10", "starting_structure": "a calculated one from the Alexandria database"}, "values": {"electron_mass_mₑ": 45, "electron_masses_by_direction_mₑ": {"in the ab plane": 31, "along c": "over 50"}, "electron_density_of_states_mass_mₑ": 17, "effective_density_of_conduction_states_at_300_K_per_cm3": 1.8e+21, "conduction_bottom_at": "L", "distance_to_the_next_conduction_band_of_its_spin_eV": 0.0, "distance_to_the_conduction_bottom_of_the_other_spin_eV": 1.03, "hole_mass_mₑ": 4.8, "hole_masses_by_direction_mₑ": {"in the ab plane": 3.9, "along c": 9.1}, "hole_density_of_states_mass_mₑ": 2.7, "effective_density_of_valence_states_at_300_K_per_cm3": 1.1e+20, "valence_top_at": "Γ", "distance_to_the_next_valence_band_of_its_spin_eV": 0.0, "distance_to_the_valence_top_of_the_other_spin_eV": 0.75}, "ground_state": {"method": "r²SCAN+rVV10", "program": "dft", "energy_above_hull_meV_per_atom": 0, "magnetic_order": "ferromagnetic", "kind_of_order_is_decided_in_this_method": false}, "notes_on_the_results": {"notes": ["Electrons, whose edge lies at L: 31.0 mₑ in the ab plane and 700 along c, with a harmonic mean of 45.4. Their density-of-states mass, that of one band with both spins which would hold as many carriers as all their valleys do, is 17.3 mₑ. At the edge's own wavevector, the next band of its spin lies 0.01 eV higher. Among the states within 0.1 eV of the edge, that vertical distance falls to zero. The other spin's edge lies about 1.03 eV higher.", "The gap of these bands, 1.13 eV, is well under HSE06's, 2.73, so their edges may be other states than the real ones, or have other shapes.", "The remaining notes are on the crystal's structure and ground state.", "The ground state's moments on plutonium are the spins alone, without the orbital moments that spin–orbit coupling brings. The real moments on plutonium, and their order, may be quite different, or they may vanish.", "The magnetic order is undecided, since the lowest states are too close to rank with confidence.", "A distortion to a lower symmetry strains the crystal by up to 1.2% and shifts atoms by up to 0.05 Å, which is averaged out in the structure that is given."], "on_the_method": {"known_error": "We have no test on magnets or on bands as narrow as its electrons' and holes', whose masses depend strongly on the functional, and whose real carriers often hop as small polarons."}}, "run_times": {"this_property": ["r²SCAN+rVV10 single point with band energies, 6 runs (18 atoms, 108 k-points, spin-polarised): from 74 s (bands at 1 k-point) to 3.6 min (bands at 320 k-points) on 16 vCPUs (Intel Xeon), summing to 14 min.", "BoltzTraP2, band interpolation and Boltzmann transport (18 atoms, 12 bands, 248 irreducible k-points): 4 s on 4 vCPUs (AMD EPYC).", "Together these used 3.6 vCPU-hours."]}}